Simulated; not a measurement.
{"formula": "Nd2NiO4", "space_group": "Cmce", "property": "lattice thermal conductivity", "of": {"temperature_K": 300}, "method": {"name": "harmonic phonons by finite displacements in r²SCAN+U", "program": "Our DFT code for the forces and phonopy 4.13 for the interpolation, with our own scripts for the force constants and sums", "known_error": "In our tests of r²SCAN, 11 of 136 crystals with a measured structure had an imaginary mode, and in 7 crystals whose lowest mode was at 20i to 73i cm⁻¹, VASP's lay within 9 cm⁻¹ of it."}, "notes": ["Wavevectors q are in the reciprocal axes of the conventional cell. After ≡ comes the shortest equivalent one.", "Our tests of these vibrations against measurement had no crystal with a partly filled 4f shell in the core.", "The remaining notes are on the crystal's structure and ground state.", "Nd is calculated as trivalent, with its 4f electrons held in the core, so their moment and levels are left out. Its PAW file is pslibrary's, regenerated with an added f projector that was set by agreement with VASP.", "In our tests on oxides of divalent Mn or Ni, the gap in r²SCAN with a U was mostly too narrow, by up to 1.8 eV.", "r²SCAN+U can choose the wrong magnetic order, or give one to a crystal that really has none."], "values": {"conductivity_W_per_m_K": null}, "structure": {"cell": {"a": 5.366, "b": 12.156, "c": 5.627}, "sites": [["Nd", "8f", 0, 0.1364, 0.4831], ["Ni", "4a", 0, 0, 0], ["O", "8e", 0.25, 0.4821, 0.25], ["O", "8f", 0, 0.1786, 0.0654]], "relaxed_in": "r²SCAN+U (U = 2.4 eV on Ni)", "starting_structure": "a measured one from the Crystallography Open Database"}, "ground_state": {"method": "r²SCAN+U", "program": "our DFT code", "energy_above_hull_meV_per_atom": 28, "magnetic_order_without_4f_moments": "antiferromagnetic"}, "notes_on_the_results": {"notes": ["No conductivity was calculated, since the Boltzmann equation needs every phonon to be real.", "There are imaginary modes at 2 of the 6 wavevectors that were calculated. The lowest calculated mode is 47i cm⁻¹ at the zone-boundary point q = (1, 0, 0) ≡ (0, 1, 0). It has 60% of its kinetic energy on O and 40% on Nd, and moves the atoms mostly along a. O moves furthest. So the crystal would distort at 0 K, unless zero-point motion prevents it. Heat can make such a structure stable, which harmonic phonons can't show. The interpolation between the waves goes down to 59i cm⁻¹, which may be its own error."]}, "run_times": {"this_property": ["Our DFT code, r²SCAN+U single point, 62 runs (spin-polarised): from 12 s (14 atoms, 128 k-points) to 1.8 min (28 atoms, 64 k-points) on 16 vCPUs, summing to 51 min.", "Our DFT code, PBEsol+U single point (14 atoms, 48 k-points, spin-polarised): 17 s on 4 vCPUs (AMD EPYC).", "Our DFT code, PBEsol+U single point (14 atoms, 216 k-points, spin-polarised): 16 s on 16 vCPUs (AMD EPYC).", "Our DFT code, PBEsol+U relaxation (14 atoms, 48 k-points, spin-polarised, 6 steps): 29 s on 16 vCPUs (AMD EPYC).", "Our DFT code, PBEsol+U single point with band energies, 2 runs (14 atoms, 216 k-points, spin-polarised): 18 s (bands at 40 k-points) and 24 s (bands at 87 k-points) on 16 vCPUs (AMD EPYC).", "Our DFT code, PBEsol+U DFPT permittivity and Born charges with their ground state (14 atoms, 48 k-points, 192-point k-mesh for the field's response in a reduced basis, spin-polarised): 3.0 min on 16 vCPUs (AMD EPYC).", "phonopy, phonon spectrum and thermal properties from given force constants (14 atoms): 4 s on 4 vCPUs (AMD EPYC).", "phonopy, phonon density of states from given force constants (14 atoms): 2 s on 4 vCPUs (AMD EPYC).", "Together these used 15 vCPU-hours."]}}